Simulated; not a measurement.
{"formula": "KLiTcF6", "space_group": "P-31c", "property": "relaxed structure and formation energy", "method": {"name": "r²SCAN", "program": "dft", "known_error": "On oxides and halides in our tests, it missed measured formation enthalpies by 0.07 eV per atom and volumes by 1% on average. Its competing phases and elements may have used any of our builds. Put on one zero, their energies agreed within 0.13 meV per atom in nine of ten, but about one magnetic run in fifty ended in another state."}, "notes": ["A learned potential took the relaxation's first steps, and DFT finished it. No distortion of lower symmetry was looked for, except any that an order of spins or orbitals brings, so the crystal may be unstable against one.", "The hull is built from a list of measured and predicted phases of these elements, in the same method. Most of those were relaxed by a learned potential and then loosely by DFT, which in a few left the potential's cell as it was.", "In our tests the cohesive energies of 22 transition metals missed by 0.4 eV per atom on average, and a compound carries its elements' errors in proportion.", "The density takes Tc's mass number as 98.", "The formation energy is relative to bcc K, bcc Li, hcp Tc and F₂ molecules.", "Our list of phases has no other structure of this formula, so none was compared.", "Technetium has no stable isotope, so this crystal is radioactive.", "r²SCAN can choose the wrong magnetic order, or give one to a crystal that really has none."], "caution": "Some of these results are doubtful; see the notes after them.", "values": {"formation_energy_eV_per_atom": -2.835, "energy_above_hull_meV_per_atom": 17, "cohesive_energy_eV_per_atom": 4.39, "band_gap_eV": 2.85, "gap_is_direct": false, "least_direct_gap_eV": 4.22, "density_g_per_cm3": 3.1, "volume_Å3_per_atom": 15.35, "magnetic_order": "ferromagnetic", "kind_of_order_is_decided_in_this_method": false, "net_moment_μB_per_formula_unit": 3.0, "dimensions_of_bonding": 3, "is_polar": false, "nearest_neighbours_Å": {"Tc–F": 1.94, "Li–F": 2.04, "K–F": 2.64}, "neighbours": {"K": "6 F at 2.64 Å [KF₆ octahedron, angles 78 to 102°]", "Li": "6 F at 2.04 Å [LiF₆ octahedron, angles 79 to 94°]", "Tc": "6 F at 1.94 Å [TcF₆ octahedron, angles 83 to 93°]", "F": "1 Tc at 1.94 Å, 1 Li at 2.04 Å and 1 K at 2.64 Å"}, "shortest_distances_of_other_pairs_Å": {"Li–Tc": 3.03}, "lowest_mixture_of_other_formulas": [{"formula": "K2TcF6", "space_group": "P-3m1", "share_of_atoms": 0.5, "formation_energy_eV_per_atom": -2.863, "structure_is_from": "the Materials Project"}, {"formula": "Li2TcF6", "space_group": "P4_2/mnm", "share_of_atoms": 0.5, "formation_energy_eV_per_atom": -2.84, "structure_is_by_analogy": true}], "energy_above_that_mixture_meV_per_atom": 17}, "structure": {"cell": {"a": 5.249, "c": 11.578}, "sites": [["K", "2b", 0, 0, 0], ["Li", "2c", "1/3", "2/3", 0.25], ["Tc", "2d", "2/3", "1/3", 0.25], ["F", "12i", 0.014, 0.3728, 0.6564]], "relaxed_in": "r²SCAN", "before_relaxation": {"source": "a calculated one from the Alexandria database", "space_group": "P-31c", "cell": {"a": 5.386, "c": 11.54}, "sites": [["K", "2b", 0, 0, 0], ["Li", "2c", "1/3", "2/3", 0.25], ["Tc", "2d", "2/3", "1/3", 0.25], ["F", "12i", 0.0168, 0.3772, 0.6548]]}}, "notes_on_the_results": {"notes": ["The lowest orders that were compared lie within 1 meV per magnetic atom of each other, so in this method the crystal would order only below about 10 K, if at all, unless other pairs of spins couple more strongly.", "Through its 6 F, Li shares edges with 3 Tc. Through its 6 F, Tc shares edges with 3 Li. That count leaves out K.", "The magnetic order is undecided, since the lowest states are too close to rank with confidence.", "The band gap runs from the top of the valence bands at M in the majority spin to the bottom of the conduction bands at Γ in the other. The least direct gap within one spin lies at M.", "Without a U, the gap in r²SCAN of a compound with moments on an open d shell can be several times too narrow."]}, "run_times": {"relaxation_and_ground_state": ["The learned potential PET-MAD, first guess at the structure, which DFT may not use (18 atoms): 15 s on 4 vCPUs (Intel Xeon).", "r²SCAN single point, 4 runs (18 atoms): from 6 s (32 k-points, light settings) to 21 s (48 k-points, spin-polarised) on 4 vCPUs (Intel Xeon), summing to 60 s.", "r²SCAN single point, 6 runs (spin-polarised): from 6 s to 19 s (both of those: 36 atoms, 16 k-points, light settings) on 16 vCPUs, summing to 68 s.", "r²SCAN relaxation (18 atoms, 48 k-points, spin-polarised, 5 steps): 17 s on 16 vCPUs (Intel Xeon).", "r²SCAN single point with band energies, 2 runs (18 atoms, 196 k-points, spin-polarised): 8 s (bands at 9 k-points) and 10 s (bands at 37 k-points) on 16 vCPUs (AMD EPYC).", "Together these used 32 vCPU-minutes."]}}